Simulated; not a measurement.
{"formula": "GdLuO3", "space_group": "Pnma", "property": "lattice thermal conductivity", "of": {"temperature_K": 300}, "method": {"name": "harmonic phonons by finite displacements in r²SCAN", "program": "Our DFT code for the forces and phonopy 4.13 for the interpolation, with our own scripts for the force constants and sums", "known_error": "In our tests of r²SCAN, 11 of 136 crystals with a measured structure had an imaginary mode, and in 7 crystals whose lowest mode was at 20i to 73i cm⁻¹, VASP's lay within 9 cm⁻¹ of it."}, "notes": ["Wavevectors q are in the reciprocal axes of the conventional cell.", "The remaining notes are on the crystal's structure and ground state.", "The gap in r²SCAN is typically 20 to 30% too narrow, by our tests.", "r²SCAN can choose the wrong magnetic order, or give one to a crystal that really has none."], "caution": "The crystal's structure or ground state is in some doubt; see the notes after the results.", "values": {"conductivity_W_per_m_K": null}, "structure": {"cell": {"a": 5.905, "b": 8.263, "c": 5.632}, "sites": [["Gd", "4c", 0.0563, 0.25, 0.4805], ["Lu", "4a", 0, 0, 0], ["O", "4c", 0.4319, 0.25, 0.6406], ["O", "8d", 0.191, 0.5742, 0.6874]], "relaxed_in": "r²SCAN", "starting_structure": "a calculated one from the Materials Project"}, "ground_state": {"method": "r²SCAN", "program": "our DFT code", "energy_above_hull_meV_per_atom": 46, "magnetic_order": "antiferromagnetic"}, "notes_on_the_results": {"notes": ["No conductivity was calculated, since the Boltzmann equation needs every phonon to be real.", "There are imaginary modes at 1 of the 8 wavevectors that were calculated. The lowest calculated mode is 44i cm⁻¹ at q = (1/2, 0, 1/2). It has 57% of its kinetic energy on Gd, 27% on O and 16% on Lu, and moves the atoms mostly along b. O moves furthest. So the crystal would distort at 0 K, unless zero-point motion prevents it. Heat can make such a structure stable, which harmonic phonons can't show.", "The remaining notes are on the crystal's structure and ground state.", "Another structure of this formula, one built by analogy with a form of GdErO₃, in space group C2, lies 35 meV per atom below the crystal."]}, "run_times": {"this_property": ["Our DFT code, r²SCAN single point (20 atoms, 32 k-points, spin-polarised): 52 s on 4 vCPUs (AMD EPYC).", "Our DFT code, r²SCAN single point, 80 runs (spin-polarised): from 16 s (20 atoms, 32 k-points) to 66 s (40 atoms, 16 k-points) on 16 vCPUs (AMD EPYC), summing to 55 min.", "Our DFT code, PBEsol single point, 2 runs (20 atoms, spin-polarised): 25 s (36 k-points) and 97 s (150 k-points) on 4 vCPUs (AMD EPYC).", "Our DFT code, PBEsol relaxation (20 atoms, 36 k-points, spin-polarised, 6 steps): 21 s on 16 vCPUs (AMD EPYC).", "Our DFT code, PBEsol single point with band energies, 2 runs (20 atoms, 150 k-points, spin-polarised): 28 s (bands at 15 k-points) and 49 s (bands at 72 k-points) on 16 vCPUs (AMD EPYC).", "Our DFT code, PBEsol DFPT permittivity and Born charges with their ground state (20 atoms, 36 k-points, 144-point k-mesh for the field's response in a reduced basis, spin-polarised): 4.1 min on 16 vCPUs (AMD EPYC).", "phonopy, phonon spectrum and thermal properties from given force constants (20 atoms): 11 s on 4 vCPUs (Intel Xeon).", "phonopy, phonon density of states from given force constants (20 atoms): 3 s on 4 vCPUs (AMD EPYC).", "Together these used 16 vCPU-hours."]}}